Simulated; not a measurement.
{"formula": "AlBO3", "space_group": "R-3c", "property": "surface energy and band edges", "of": {"face": "(0 1 -1 2)", "termination": "half a plane of BO, with O at 1.04 Å beneath it as cut"}, "method": {"name": "r²SCAN on a slab, with HSE06 for the band edges that are marked so", "program": "dft", "known_error": "In our tests on ten faces, ionisation energies were on average 0.4 eV off in HSE06 and 0.8 in r²SCAN, and up to 1.1 and 1.7 too low (MgO), and seven faces' affinities 0.3 and 0.4 eV off on average, and up to 0.9 and 1.2; the surface energy is untested."}, "notes": ["The band edges are the crystal's own, and leave out the face's states in the gap.", "The cut leaves half of one plane on each side, and a face that ends in a whole plane can have very different values.", "The cut breaks 8.5 Al–O (1.93 Å) and 8.5 B–O (1.38 Å) bonds per nm², for the two new faces together.", "The slab is bare and stoichiometric. A learned potential (PET-OMat) chose its cut and starting positions, from which r²SCAN relaxed it, with its middle held. A reconstruction may have been missed.", "The remaining notes are on the crystal's structure and ground state.", "The gap in r²SCAN is typically 20 to 30% too narrow, by our tests."], "caution": "Some of these results are doubtful; see the notes after them.", "structure": {"cell": {"a": 4.465, "c": 13.753}, "sites": [["Al", "6b", 0, 0, 0], ["B", "6a", 0, 0, 0.25], ["O", "18e", 0.3085, 0, 0.25]], "relaxed_in": "r²SCAN", "starting_structure": "a measured one from the Crystallography Open Database", "slab": {"atoms": 60, "thickness_A": 20.2, "surface_cell": {"a": 4.46, "b": 5.26, "gamma": 90.0}}}, "values": {"surface_energy_J_per_m2": 1.5, "ionisation_energy_eV": 8.86, "electron_affinity_eV": 2.01, "ionisation_energy_hse06_eV": 9.71, "electron_affinity_hse06_eV": 1.77, "gap_at_face_eV": 5.74, "filled_surface_states_above_valence_top_eV": 0.78, "empty_surface_states_below_conduction_bottom_eV": 0.33, "tensile_surface_stress_averaged_over_directions_N_per_m": 2.2, "outer_atoms_move_out_from_slab_middle_A": {"B": -0.52, "O": -0.14}}, "ground_state": {"method": "r²SCAN", "program": "dft", "energy_above_hull_meV_per_atom": 2, "magnetic_order": "none"}, "notes_on_the_results": {"notes": ["Relaxing forms new B–O bonds of 1.44 Å in place of severed ones.", "The gap is wider than any in our tests, so the band edges may be off by more than in those."]}, "run_times": {"this_property": ["The learned potential PET-OMat, first guess at the structure, which DFT may not use (10 atoms): 8 s on 4 vCPUs (Intel Xeon).", "The learned potential PET-OMat, screening and relaxations of candidate slabs, 3 runs (at most 128 atoms): from 88 s (1 face) to 6.7 min (13 faces) on 16 vCPUs, summing to 9.8 min.", "r²SCAN relaxation in a fixed cell, 5 runs (cell with vacuum): from 12 s (40 atoms, 12 k-points, 5 steps) to 52 s (110 atoms, 8 k-points, 6 steps) on 16 vCPUs (AMD EPYC), summing to 2.1 min.", "r²SCAN relaxation in a fixed cell (60 atoms, 12 k-points, cell with vacuum, 6 steps): 46 s on 4 vCPUs (AMD EPYC 9R14).", "r²SCAN single point, 7 runs: from 5 s (10 atoms, 150 k-points) to 39 s (40 atoms, 9 k-points, cell with vacuum) on 4 vCPUs, summing to 2.1 min.", "r²SCAN single point, 5 runs (cell with vacuum): from 9 s (40 atoms, 20 k-points) to 30 s (110 atoms, 10 k-points) on 16 vCPUs (AMD EPYC), summing to 81 s.", "r²SCAN single point with band energies, 3 runs (cell with vacuum): from 28 s (60 atoms, 15 k-points, bands at 26 k-points) to 55 s (110 atoms, 10 k-points, bands at 21 k-points) on 16 vCPUs (AMD EPYC), summing to 2.0 min.", "r²SCAN single point with band energies (10 atoms, 108 k-points, bands at 1 k-point): 3 s on 4 vCPUs (Intel Xeon 6975P-C).", "HSE06 single point with band energies (10 atoms, 108 k-points, bands at 2 k-points): 6 s on 16 vCPUs (AMD EPYC).", "HSE06 single point, 3 runs (cell with vacuum): from 81 s (40 atoms, 6 k-points) to 7.6 min (70 atoms, 6 k-points) on 16 vCPUs (AMD EPYC), summing to 11 min.", "Together these used 7.3 vCPU-hours.", "These runs were for 3 cuts of its faces together."]}}